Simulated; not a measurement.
{"formula": "NaLi2VSe4", "space_group": "I-42m", "property": "spin–orbit splittings at the band edges", "method": {"name": "r²SCAN with spin–orbit coupling", "program": "dft", "known_error": "In our tests on 11 semiconductors with no atom heavier than tellurium, r²SCAN's split-off energies were typically 5% under the measured ones (in Carrier and Wei, arXiv:cond-mat/0403409), while its gaps are usually too narrow, and its spin splittings have had only one test against measurement (Sakano et al., arXiv:1205.3005)."}, "notes": ["The bands, and so the gap, were made self-consistent with spin–orbit coupling, with no atom moved.", "Coordinates of k are in the reciprocal axes of the conventional cell.", "The remaining notes are on the crystal's structure and ground state.", "The gap in r²SCAN+rVV10 is typically 20 to 30% too narrow, by our tests."], "values": {"r²SCAN_gap_without_the_coupling_eV": 1.28, "r²SCAN_gap_with_the_coupling_eV": 1.27, "valence_top_at": "zone-boundary point k = (0.5, 0.5, 0)", "conduction_bottom_at": "zone-boundary point k = (0, 0, 1)", "valence_spin_splitting_meV": 0, "valence_spin_splitting_coefficient_α_eV_Å": 0.06, "conduction_spin_splitting_meV": 0, "conduction_spin_splitting_coefficient_α_eV_Å": "under 0.05"}, "structure": {"cell": {"a": 6.39, "c": 9.657}, "sites": [["Na", "2a", 0, 0, 0], ["Li", "4d", 0, 0.5, 0.25], ["V", "2b", 0, 0, 0.5], ["Se", "8i", 0.2075, 0.2075, 0.3666]], "relaxed_in": "r²SCAN+rVV10", "starting_structure": "a calculated one from the Alexandria database"}, "ground_state": {"method": "r²SCAN+rVV10", "program": "dft", "energy_above_hull_meV_per_atom": 62, "magnetic_order": "none"}, "notes_on_the_results": {"notes": ["Without the coupling, neither edge is a threefold level that lies clear of the other bands, so no split-off energy is given.", "Spins at the valence edge: the band's two branches lie within 1 meV of each other. Near the zone-boundary point k = (0.5, 0.5, 0) they part by 2αk, with a linear coefficient α of 0.06 eV Å along [1 1 0] and next to nothing across it. The spins keep mostly to one axis, along [1 −1 0]. Their component along it makes up 98% of their squared length, with each direction of k weighted by its splitting squared. The points that are equivalent to it, or nearly, have other axes, and over them all the share is 50%. Rashba's pattern makes up 62% of the spins' squared length, with the same weights.", "Spins at the conduction edge: the band's two branches lie within 1 meV of each other. Near the zone-boundary point k = (0, 0, 1) they have no splitting that is linear in k, or one with a coefficient under 0.05 eV Å. The fit gives about 0.031, which is too small to be resolved here."]}, "run_times": {"this_property": ["r²SCAN single point, 2 runs (8 atoms): 7 s (75 k-points) and 10 s (200 k-points) on 4 vCPUs (Intel Xeon).", "r²SCAN single point with band energies, 3 runs (8 atoms, 75 k-points): from 8 s (bands at 21 k-points) to 16 s (bands at 60 k-points) on 4 vCPUs (Intel Xeon), summing to 33 s.", "r²SCAN+SOC single point with band energies (8 atoms, 75 k-points, with a search for the band edges over many further k-points): 33 s on 16 vCPUs (Intel Xeon).", "Together these used 12 vCPU-minutes."]}}